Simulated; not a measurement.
{"formula": "Ti5MoC6", "space_group": "C2/m", "property": "surface energy and work function", "of": {"face": "(0 1 0)", "termination": "Ti2C2, with TiMoC2 at 1.53 Å beneath it as cut"}, "method": {"name": "r²SCAN on a slab", "program": "dft", "known_error": "In our r²SCAN tests, work functions were 0.2 eV too low on average and up to 0.7 (37 faces of 16 crystals), and five elements' mean surface energies within 21% of measurement; compounds' are untested."}, "notes": ["The surface stress is rough: in our test on one face of a metal, it went from 0.8 to 1.9 N/m with the mesh and the thickness.", "The cut breaks 37.8 Ti–Ti (3.04 to 3.06 Å), 30.2 Ti–C (2.15 to 2.16 Å) and 7.6 Ti–Mo (3.06 Å) bonds per nm², for the two new faces together.", "The slab is bare and stoichiometric. A learned potential (PET-OMat) chose its cut and starting positions, from which r²SCAN relaxed it. A reconstruction may have been missed, and no other thickness was tried."], "values": {"surface_energy_J_per_m2": 3.59, "work_function_eV": 3.49, "tensile_surface_stress_averaged_over_directions_N_per_m": 0.1, "outer_atoms_move_out_from_slab_middle_A": {"Ti": -0.17, "C": -0.04}}, "structure": {"cell": {"a": 5.296, "b": 9.176, "c": 5.296, "beta": 109.46}, "sites": [["Ti", "2a", 0, 0, 0], ["Ti", "4g", 0, 0.3319, 0], ["Ti", "4h", 0, 0.1666, 0.5], ["Mo", "2d", 0, 0.5, 0.5], ["C", "4i", 0.2497, 0, 0.7502], ["C", "8j", 0.2498, 0.167, 0.2507]], "relaxed_in": "r²SCAN", "starting_structure": "a calculated one from the Alexandria database", "slab": {"atoms": 36, "thickness_A": 13.8, "surface_cell": {"a": 5.3, "b": 5.3, "gamma": 70.5}}}, "ground_state": {"method": "r²SCAN", "program": "dft", "energy_above_hull_meV_per_atom": 18, "magnetic_order": "none"}, "run_times": {"this_property": ["The learned potential PET-OMat, first guess at the structure, which DFT may not use (12 atoms): 11 s on 4 vCPUs (AMD EPYC).", "The learned potential PET-OMat, screening and relaxations of candidate slabs, 3 runs (at most 112 atoms): from 30 s (1 face) to 4.5 min (17 faces) on 16 vCPUs (AMD EPYC), summing to 5.5 min.", "r²SCAN relaxation in a fixed cell, 3 runs (cell with vacuum): from 29 s (36 atoms, 49 k-points, 4 steps) to 56 s (60 atoms, 30 k-points, 4 steps) on 16 vCPUs (AMD EPYC), summing to 2.1 min.", "r²SCAN single point, 6 runs: from 19 s (12 atoms, 1,620 k-points) to 68 s (60 atoms, 56 k-points, cell with vacuum) on 16 vCPUs (AMD EPYC), summing to 4.1 min.", "Together these used 3.1 vCPU-hours.", "These runs were for 3 cuts of its faces together."]}}